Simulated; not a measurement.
{"formula": "V3SiN", "space_group": "Cmcm", "property": "optical response and colour of a metal", "method": {"name": "r²SCAN", "program": "dft", "known_error": "In our tests on 21 metals, its reflectance near 633 nm missed the measured one by 4 percentage points in the median, but by 19 to 28 in copper, TiN and AuAl₂, and in an earlier test by 38 in VN."}, "notes": ["The spectrum is that of independent particles, without local fields or spin–orbit coupling. The free electrons' damping isn't calculated, but taken as 0.1 eV. The transitions between bands are smeared by 0.1 eV, and their lifetimes, which would smooth peaks and dips, are left out.", "A reflectance is a flat surface's at normal incidence, and the colour is that of its mirror reflection in daylight. They and ε are means over polarisations. The film is free-standing and has that mean ε, and the sunlight is AM1.5G. The sphere is far smaller than the wavelength, and a value for a range is a mean over photon energy.", "The lowest plasmon is taken as the first energy at which ε₁ rises through zero with an ε₂ under 2, or under 5 if that zero is sharp. The strongest peak of energy loss can lie far higher. Over 8 eV ε₁ often grazes zero, so the plasmon can be many eV wide, and another zero could have counted. Its energy hasn't been tested against measurement."], "structure": {"cell": {"a": 3.006, "b": 9.785, "c": 7.646}, "sites": [["V", "4c", 0, 0.0469, 0.25], ["V", "8f", 0, 0.3673, 0.0455], ["Si", "4c", 0, 0.746, 0.25], ["N", "4a", 0, 0, 0]], "relaxed_in": "r²SCAN", "starting_structure": "a calculated one, made by putting other elements into a structure from the Materials Project or the Crystallography Open Database and relaxing it with the learned potential PET-OMat"}, "values": {"unscreened_plasma_energy_of_free_electrons_eV": 3.18, "least_unscreened_plasma_energy_over_polarisations_eV": 2.96, "polarisation_of_plasmon_and_onset": "along c", "lowest_plasmon_eV": 19.55, "interband_onset_eV": null, "reflectance_percent": {"450 nm": 52, "550 nm": 59, "633 nm": 64, "650 nm": 64}, "permittivity_at_633_nm": {"ε1": -7.1, "ε2": 27}, "interband_ε2": {"0.5 eV": 96, "0.75 eV": 63, "1 eV": 40, "1.25 eV": 34, "1.5 eV": 34, "2 eV": 26, "3 eV": 12, "5 eV": 11}, "plasmonic_quality_−ε1/ε2_at_633_nm": 0.26, "colour_CIELAB": {"L*": 82, "a*": 1, "b*": 8, "C*": 8}, "sunlight_absorbed_by_an_opaque_piece_percent": 39, "daylight_through_a_10_nm_film_percent": 21, "width_of_hyperbolic_range_eV": 0.0, "absorption_of_a_small_sphere_in_water_um2_per_um3": {"400 to 700 nm": 16, "700 to 1350 nm": 4.1}, "mean_interband_ε2_from_800_to_2500_nm": 50}, "ground_state": {"method": "r²SCAN", "program": "dft", "energy_above_hull_meV_per_atom": 31, "magnetic_order": "none"}, "notes_on_the_results": {"notes": ["The free electrons' plasma energy is 3.18 eV (3.0 along a, 3.0 along b and 3.5 along c). The plasmon is given for light polarised along c, where the crystal conducts best. That polarisation's ε₁ first rises through zero at 1.14 eV, but with an ε₂ of 26 that is too damped to count as a plasmon. The lowest zero that is sharp, or has little loss, is the plasmon at 19.55 eV.", "For light polarised along c, the ε₂ of the transitions between bands is already over 1 at 0.3 eV, the lowest energy that is looked at, so no onset is given. A clear window, in which it stays under 1 just above the plasmon, is looked for only where the plasmon lies under 5 eV.", "At 633 nm, depending on the polarisation, it reflects 62% along a, 64% along b and 65% along c, a contrast of 3 points.", "The absorption of a small sphere of it in water has no strong, clear peak between 0.5 and 5 eV, but rises to 42 μm² per μm³ by 5 eV. The sphere's plasmon needs ε₁ near −3.5 and a small ε₂.", "From 6.14 eV to 7.51 eV, ε₁ is negative for one polarisation and positive for another, and that is the widest of several such stretches. But to count as hyperbolic it has to be larger in size than ε₂ in both, and no such range is 0.05 eV wide. Within that stretch it comes nearest at 7.08 eV, where ε is 2.5 + 7.1i along a, −1.1 + 8.0i along b and −3.4 + 9.2i along c."]}, "run_times": {"this_property": ["r²SCAN single point with independent-particle optics (10 atoms, 576 k-points, 288-point k-mesh for the optics, 118 bands, k·p interpolation between the k-points): 2.2 min on 4 vCPUs (AMD EPYC)."]}}